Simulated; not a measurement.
{"formula": "Y2Mn2B2C", "space_group": "C2/m", "property": "magnetic ground state among collinear orders", "method": {"name": "r²SCAN", "program": "dft", "known_error": "On metals of V to Ni other than oxides and halides in our tests, it told rightly whether a magnet has a net moment or is an antiferromagnet in 82 of 96, made strong magnets' net moments 14% too large on average, and gave moments to 13 of 22 that have no magnetic order. Its competing phases and elements may have used any of our builds. Put on one zero, their energies agreed within 0.13 meV per atom in nine of ten, but about one magnetic run in fifty ended in another state."}, "notes": ["The moments are spins alone, and a site's is that within a sphere whose radius is about 0.4 of its atom's shortest bond.", "Moments that are too large can reverse the polarisation's sign, as they do in iron.", "In our tests r²SCAN made most magnetic metals' net moments too large, a few by over half. A weak moment can be several times too large, and even a large one may not be real."], "caution": "Some of these results are doubtful; see the notes after them.", "structure": {"cell": {"a": 10.304, "b": 3.555, "c": 6.445, "beta": 124.87}, "sites": [["Y", "4i", 0.4372, 0, 0.684], ["Mn", "4i", 0.2056, 0, 0.0897], ["B", "4i", 0.1857, 0, 0.7437], ["C", "2a", 0, 0, 0]], "relaxed_in": "r²SCAN", "starting_structure": "a calculated one from the Alexandria database"}, "values": {"magnetic_order": "ferromagnetic", "kind_of_order_is_decided_in_this_method": true, "net_moment_μB_per_formula_unit": 3.4, "magnetisation_T": 0.41, "site_moments_μB": {"Mn": 1.62, "B": -0.15, "C": -0.17}, "spin_polarisation_at_fermi_level_percent": -1, "list_of_orders": [{"order": "parallel spins", "energy_meV_per_magnetic_atom": 0}, {"order": "spins opposed in none of the Mn–Mn pairs at 2.56 Å, none at 3.70 Å and half at 5.14 Å", "energy_meV_per_magnetic_atom": 6.3}, {"order": "spins opposed in none of the Mn–Mn pairs at 2.56 Å, half at 3.70 Å and half at 5.14 Å", "energy_meV_per_magnetic_atom": 13.7}, {"order": "spins opposed in none of the Mn–Mn pairs at 2.56 Å, all at 3.70 Å and all at 5.14 Å", "energy_meV_per_magnetic_atom": 16.4}, {"order": "spins opposed in all of the Mn–Mn pairs at 2.56 Å, none at 3.70 Å and none at 5.14 Å", "energy_meV_per_magnetic_atom": 49}]}, "ground_state": {"method": "r²SCAN", "program": "dft", "energy_above_hull_meV_per_atom": 67}, "notes_on_the_results": {"notes": ["By their coarse meshes of k-points, the list's energies can be several meV off.", "The polarisation is averaged over about 0.1 eV, and is negative since it favours the minority spin.", "This is the lowest state found from 19 collinear starts. The list's distances and energies, per Mn, are from rougher runs with fewer k-points, on the structure relaxed from parallel spins. The list leaves out further states, from +25 up."]}}